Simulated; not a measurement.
{"formula": "Ba2InTaO6", "space_group": "Fm-3m", "property": "dielectric response", "method": {"name": "r²SCAN perturbation theory, at 0 K", "program": "dft", "known_error": "In our tests against measurements, in r²SCAN, electronic permittivities under 5, in transition metals' compounds, were typically 10% off (4 crystals), and static ones from 20 to 40 were 16% off (20, mostly measured at room temperature)."}, "notes": ["The indices and the reflectance, at normal incidence, hold well below the gap and above the vibrations, and the polarisability is by Clausius and Mossotti's relation.", "Tensors have x along a and y in the plane of a and b, and a Born tensor is that of the atom at its site's listed position, with a row for each direction of the field.", "The listed frequencies are harmonic, at Γ and transverse, with each degenerate set given once. Stability away from Γ wasn't calculated.", "The values leave out spin–orbit coupling.", "The remaining notes are on the crystal's structure and ground state.", "In a wide-gap oxide of Ti, V, Nb, Ta, Mo or W, the gap in r²SCAN is typically 0 to 15% below the measured edge of absorption, by our tests."], "structure": {"cell": {"a": 8.305}, "sites": [["Ba", "8c", 0.25, 0.25, 0.25], ["In", "4a", 0, 0, 0], ["Ta", "4b", 0.5, 0.5, 0.5], ["O", "24e", 0.2604, 0, 0]], "relaxed_in": "r²SCAN", "starting_structure": "a calculated one from the Materials Project"}, "values": {"static_permittivity": 26.1, "electronic_permittivity": 4.34, "ionic_permittivity": 21.7, "refractive_index": 2.08, "principal_refractive_indices": [2.084, 2.084, 2.084], "birefringence": 0.0, "reflectance_below_the_gap": 0.124, "electronic_polarisability_Å3_per_formula_unit": 18.0, "static_permittivity_tensor": [[26.1, 0, 0], [0, 26.1, 0], [0, 0, 26.1]], "electronic_permittivity_tensor": [[4.34, 0, 0], [0, 4.34, 0], [0, 0, 4.34]], "born_charges_e": [{"site": "Ba", "mean": 2.76}, {"site": "In", "mean": 4.07}, {"site": "Ta", "mean": 6.49}, {"site": "O", "mean": -2.68, "tensor": [[-4.13, 0, 0], [0, -1.96, 0], [0, 0, -1.96]]}], "infrared_active_frequencies_cm-1": [115, 215, 256, 574], "permittivity_that_each_adds": [8.02, 6.87, 5.51, 1.34], "other_optical_frequencies_cm-1": [68, 109, 230, 386, 555, 817], "highest_polar_longitudinal_frequency_cm-1": 707}, "measured": ["Measured: static permittivity 37.2 (ceramic, microwave frequency)."], "ground_state": {"method": "r²SCAN", "program": "dft", "energy_above_hull_meV_per_atom": 0, "magnetic_order": "none"}, "notes_on_the_results": {"notes": ["Of the 21.7 that the ions add to the mean permittivity, 8.02 comes from the vibration at 115 cm⁻¹ (kinetic energy 58% Ba, 17% Ta and 16% O), 6.87 from that at 215 cm⁻¹ (64% In and 32% O) and 5.51 from that at 256 cm⁻¹ (51% Ta and 40% O). The polar vibrations' mean frequency, weighted by what each adds and taken over inverse squares, is 161 cm⁻¹.", "The lowest optical vibration's kinetic energy is 100% O, and the highest one's 100% O.", "The structure's symmetry forbids piezoelectricity."]}, "run_times": {"this_property": ["r²SCAN DFPT Γ-point phonons, permittivity and Born charges with their ground state (10 atoms, 4×4×4 k-mesh, 4×4×4 k-mesh for the density and further k-points of its own for the field's response): 30 s on 4 vCPUs (AMD EPYC)."]}}